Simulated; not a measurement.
{"formula": "LaNiScS3", "space_group": "P2_1/m", "property": "plasma frequency and Fermi velocity", "method": {"name": "r²SCAN", "program": "The DFT code and BoltzTraP2 26.3.1", "known_error": "In our tests on 28 metals, its plasma frequencies missed the measured ones by 13% in the median and were mostly too high, most of all in the magnets Fe and FeSn, at 1.7 and 2.6 times the measured."}, "notes": ["BoltzTraP2 interpolated the bands from 927 irreducible k-points. The sums over the Fermi surface are at 300 K, without spin–orbit coupling. The plasma frequency is Drude's, unscreened. All electrons are taken to have one mean free path λ, which isn't calculated. Correlations that make electrons heavier are left out.", "These are the figures of the magnetic order that is given, and can change much with that order."], "caution": "Some of these results are doubtful; see the notes after them.", "values": {"plasma_frequency_eV": 1.16, "rms_fermi_velocity_1e5_m_per_s": 2.58, "resistivity_times_mean_free_path_1e-16_ohm_m2": 106, "lowest_plasma_frequency_eV": 0.41, "highest_plasma_frequency_eV": 1.45, "resistivity_times_mean_free_path_along_best_axis_1e-16_ohm_m2": 68.1, "resistivity_times_mean_free_path_along_worst_axis_1e-16_ohm_m2": 613}, "structure": {"cell": {"a": 7.797, "b": 3.782, "c": 8.304, "beta": 104.5}, "sites": [["La", "2e", 0.1908, 0.25, 0.2475], ["Ni", "2e", 0.0932, 0.25, 0.5912], ["Sc", "2e", 0.677, 0.25, 0.1691], ["S", "2e", 0.1052, 0.25, 0.8648], ["S", "2e", 0.5601, 0.25, 0.84], ["S", "2e", 0.7812, 0.25, 0.4793]], "relaxed_in": "r²SCAN", "starting_structure": "a calculated one from the Alexandria database"}, "ground_state": {"method": "r²SCAN", "program": "dft", "energy_above_hull_meV_per_atom": 83, "magnetic_order": "antiferromagnetic", "kind_of_order_is_decided_in_this_method": false}, "notes_on_the_results": {"notes": ["The plasma frequency is 1.45 eV at 2° from a, 1.31 along b and 0.41 at 2° from the normal to the ab plane, with a root mean square of 1.16. On their own k-mesh, these sums have 0.15 states per eV and atom at the Fermi level.", "The resistivity times λ is 68.1 × 10⁻¹⁶ Ω m² along b, 82.7 at 4° from a and 613 at 4° from the normal to the ab plane, with a harmonic mean of 106.", "In this method it has few carriers, whose number rests on a slight overlap of the bands, so these figures are only rough.", "The remaining notes are on the crystal's structure and ground state.", "The magnetic order is undecided, since the lowest states are too close to rank with confidence. DFT often gives a metal weak moments that the real one lacks, so this one's may not be real."]}, "run_times": {"this_property": ["r²SCAN single point with band energies, 9 runs (24 atoms, 192 k-points, spin-polarised): from 60 s (bands at 50 k-points) to 2.2 min (bands at 320 k-points) on 16 vCPUs (AMD EPYC), summing to 17 min.", "BoltzTraP2, band interpolation and Boltzmann transport, 4 runs (24 atoms, 16 bands): from 4 s (50 irreducible k-points) to 8 s (927 irreducible k-points) on 4 vCPUs (AMD EPYC), summing to 20 s.", "Together these used 4.6 vCPU-hours."]}}